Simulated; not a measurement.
{"formula": "Ta2Fe3Si", "space_group": "P6_3/mmc", "property": "altermagnetism and spin splitting", "method": {"name": "r²SCAN", "program": "dft", "known_error": "Its classing of a given order agreed with a second analysis for all 137 antiferromagnets in our tests, so it is as sure as the calculated order and structure."}, "notes": ["In the calculated order, spins are parallel out to 4.16 Å, and opposed in all of the Fe–Fe pairs at 4.20 Å and in 2/5 at 4.81 Å. The real crystal's pattern can be another.", "The values leave out spin–orbit coupling.", "The remaining notes are on the crystal's structure and ground state.", "r²SCAN can give a metal moments that are too large, or that the real one lacks, and can choose the wrong order."], "structure": {"cell": {"a": 4.802, "c": 7.917}, "sites": [["Ta", "4f", "1/3", "2/3", 0.0625], ["Fe", "6h", 0.8298, 0.6596, 0.25], ["Si", "2a", 0, 0, 0]], "relaxed_in": "r²SCAN", "starting_structure": "a calculated one from the Open Quantum Materials Database"}, "values": {"is_altermagnet": false, "largest_spin_moment_within_a_sphere_μB": 2.13, "best_other_order_less_best_altermagnet_meV_per_magnetic_atom": -235}, "ground_state": {"method": "r²SCAN", "program": "dft", "energy_above_hull_meV_per_atom": 0, "magnetic_order": "antiferromagnetic"}, "notes_on_the_results": {"notes": ["It isn't an altermagnet, since an inversion takes one spin's atoms to the other's, which makes the two spins' bands the same at every k-point. Of the orders that were searched, the best altermagnet lies 235 meV per Fe higher. That compares the best order of each sort on the structure and k-points of the search's rougher runs, and so leaves out what each gains by relaxing."]}}